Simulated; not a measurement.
{"formula": "CoGaAlO4", "space_group": "P4_1", "property": "Bader charges", "method": {"name": "r²SCAN+U (U = 2.3 eV on Co), with Bader's analysis of the density", "program": "our DFT code", "known_error": "In our tests on over 100 crystals, our DFT code's and VASP's mean charges of an element differed by 0.01 e in the median, and by about 0.3 e at most, in perchlorates, where our DFT code's match a calculation with all the electrons."}, "notes": ["Sites are numbered by element in the order of the structure's list, and are given only where an element's atoms differ by 0.05 e or more.", "A Bader charge is not an oxidation state: in a salt it's usually smaller, and in an alloy it also counts how the atoms share the space.", "Our own script averages the atoms' charges, and gives any maximum of the density on a bond between two like atoms of a non-metal or metalloid to those atoms.", "The remaining notes are on the crystal's structure and ground state.", "In our tests on oxides, the gap in r²SCAN with a U missed measured ones by 0.5 eV on average, and was about as often too wide as too narrow.", "r²SCAN+U can choose the wrong magnetic order, or give one to a crystal that really has none.", "With a U, an order of the d orbitals can distort a crystal far more than it really does."], "values": {"mean_charges_e": {"Co": 1.38, "Ga": 1.94, "Al": 2.59, "O": -1.48}, "charges_of_unlike_sites_e": {"O1": -1.43, "O2": -1.43, "O3": -1.52, "O4": -1.52}, "mean_basin_volumes_Å3": {"Co": 8.6, "Ga": 8.7, "Al": 3.2, "O": 12.0}}, "structure": {"cell": {"a": 5.818, "c": 8.104}, "sites": [["Co", "4a", 0.0002, 0.245, 0], ["Ga", "4a", 0.2566, 0.7427, 0.1243], ["Al", "4a", 0.2481, 0.4994, 0.7489], ["O", "4a", 0.0152, 0.7271, 0.7549], ["O", "4a", 0.0178, 0.268, 0.7424], ["O", "4a", 0.2674, 0.4845, 0.9842], ["O", "4a", 0.2697, 0.5138, 0.5149]], "relaxed_in": "r²SCAN+U (U = 2.3 eV on Co)", "starting_structure": "a calculated one from the Open Quantum Materials Database"}, "ground_state": {"method": "r²SCAN+U", "program": "our DFT code", "energy_above_hull_meV_per_atom": 6, "magnetic_order": "antiferromagnetic"}, "notes_on_the_results": {"notes": ["The remaining notes are on the crystal's structure and ground state.", "The crystal's structure is within 0.1 Å of space group P4_122.", "The crystal's relaxation began in space group P4_122 with 28 atoms in the primitive cell, and didn't keep that symmetry."]}, "run_times": {"this_property": ["Our DFT code, r²SCAN+U single point with Bader charges (56 atoms, 96 k-points, spin-polarised): 2.6 min on 16 vCPUs (AMD EPYC)."]}}